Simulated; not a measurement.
{"material": "P6/mmm TaB₂(10-12) on Immm Ti₃B₄(001)", "family": "joints between two conductors", "design": {"substrate": "Ti3B4", "film": "TaB2", "fit": 1}, "method": "One abrupt interface between two stoichiometric slabs in vacuum, at 0 K, with the film strained to the substrate. Indices are on the axes of each space group's standard setting. Each crystal was relaxed beforehand in r²SCAN+rVV10 in VASP. The learned potential PET-MAD ranked its faces and endings, and with D3 chose the arrangement, and but for magnetic metals and some other magnets set the film's thinning and inner displacements and each slab's far face, which DFT holds as they are. r²SCAN+rVV10 in our DFT code (PAW, 480 eV, dipole correction) relaxed up to 6 Å on each side of the interface, and the same atoms of each slab alone, for up to three pairs of endings. The values are those of the pair with the highest work of separation less the cost of its two cuts, which is the potential's less what the bare slabs gain in DFT.", "check_against_measurements": {"summary": "The works were compared with published values for 30 pairs. The 6 pairs of solid elements, whose values rest on estimated surface energies, were 0.27 J/m² off (root mean square), but the 24 of a metal on a carbide, nitride or boride, mostly measured as liquid drops and then raised by 28% (the median by which the solid metals' calculated surface energies exceed their liquids' measured surface tensions), were 1.3 J/m² too high on average, and their differences hardly beat predicting none (1.15 against 1.26 J/m²). The work functions of 41 faces, nearly all of elements, were 0.31 eV off, and 0.11 eV too low on average. Works between other compounds, and the distance, are unchecked. About a fifth of the library was added after this comparison: most of its magnets, ordered alloys and semimetals, every crystal of over 24 atoms, and those with Pr, Nd or a noble gas.", "properties": {"work of separation": {"bar": "missed, with an error in a change of 1.18 J/m², against a bar of 0.45 and 1.44 for predicting no change", "least_change_taken_as_resolved": "1.45 J/m²"}, "contact potential": {"bar": "missed, with an error in a change of 0.41 eV, against a bar of 0.30 and 0.82 for predicting no change", "least_change_taken_as_resolved": "0.45 eV"}}}, "warnings": ["Nothing tests how far the two crystals would react in time, or whether this interface could be grown. Other faces, endings or oxygen contents can give very different values."], "substrate": {"formula": "Ti3B4", "space_group": "Immm", "lattice_lengths_A": [3.033, 3.254, 13.715], "face": "(001)", "cells_in_the_ending": 1, "outer_planes_before_relaxing": "Ti, B at 0.7 Å, B at 1.7 Å, Ti at 2.5 Å", "on_the_relaxed_bare_face": "each element's outermost atom lies at a depth of 0.0 Å for Ti and 0.7 Å for B", "bare_work_function_eV": 3.83}, "film": {"formula": "TaB2", "space_group": "P6/mmm", "lattice_lengths_A": [3.082, 3.082, 3.31], "face": "(10-12)", "cells_in_the_ending": 1, "outer_planes_before_relaxing": "Ta, B at 0.5 Å, B at 0.9 Å, Ta at 1.4 Å", "on_the_relaxed_bare_face": "each element's outermost atom lies at a depth of 0.0 Å for Ta and 0.0 Å for B", "note": "The lattice lengths are the unstrained crystal's, and the bare levels the strained film's.", "bare_work_function_eV": 4.22}, "fit": "1 cell of TaB₂(10-12) on 2 of Ti₃B₄(001), with [1-210] along [100], in 19.7 Å² and 52 atoms; the film is strained by +3.6% and −1.6% in the plane and +0.0% along its normal", "values": {"work_of_separation_J_per_m2": 4.77, "shortest_distance_across_A": 2.41, "contact_potential_eV": 0.39}, "standard_errors": {}, "definitions": {"work_of_separation_J_per_m2": "The energy to part the interface into two relaxed slabs, with the film still strained.", "shortest_distance_across_A": "The shortest distance between an atom of the substrate and one of the film.", "contact_potential_eV": "The film's work function less the substrate's, on the bare faces that join."}, "search": ["the learned potential PET-MAD, with D3's dispersion, relaxed 32 placings of 2 pairs of endings, and has a work of separation of 5.57 J/m² for this one", "Ti₃B₄ ends, before relaxing and in one cell of its face, in Ti, B at 0.7 Å, B at 1.7 Å, Ti at 2.5 Å", "TaB₂ ends, before relaxing and in one cell of its face, in Ta, B at 0.5 Å, B at 0.9 Å, Ta at 1.4 Å"], "other_endings": ["in the same DFT with TaB₂ ending in B, B at 0.5 Å, Ta at 0.9 Å, B at 1.4 Å, which ranks 0.74 J/m² behind: contact potential +1.11 eV and work of separation 4.08 J/m², with a bare work function of 4.94 eV for TaB₂ and B–B nearest across (its joined cell's furthest atom, of B, moved 1.16 Å)"], "bonding": "shortest distance across 2.41 Å (B–Ti, the film's atom first); contacts within 1.17 times their covalent radii and 0.7 Å of both atoms' shortest: B–Ti 15.2 per nm² at 2.41–2.55 Å, Ta–B 5.1 per nm² at 2.49 Å, Ta–Ti 25.3 per nm² at 2.87–3.19 Å", "structure": {"cell_A": [[3.033, 0.0, 0.0], [0.0, 6.508, 0.0], [0.0, 0.0, 38.4]], "symbols": "Ti B B Ti B B Ti Ti B B Ti B B Ti Ti B B Ti B B Ti Ti B B Ti B B Ti B B Ta B B Ta B B Ta B B Ta B B Ta B B Ta B B Ta B B Ta", "substrate_atoms": 28, "positions_from_the_learned_potential_A": [[3.03, 1.63, 7.24], [1.51, 3.25, 7.89], [3.03, 0.0, 8.83], [1.51, 1.63, 9.7], [3.03, 0.0, 10.59], [1.52, 0.0, 11.51], [3.03, 1.63, 12.23], [1.52, 3.25, 14.0], [0.0, 1.63, 14.71], [1.52, 1.64, 15.62], [0.0, 6.5, 16.51], [1.52, 1.65, 17.38], [0.0, 1.63, 18.2], [1.52, 0.05, 19.0], [3.03, 4.88, 7.24], [1.51, 0.0, 7.89], [3.03, 3.25, 8.83], [1.51, 4.88, 9.7], [3.03, 3.25, 10.59], [1.52, 3.26, 11.51], [3.03, 4.88, 12.23], [1.52, 6.51, 14.0], [0.0, 4.87, 14.73], [1.52, 4.87, 15.66], [0.0, 3.26, 16.54], [1.52, 4.86, 17.45], [0.0, 4.87, 18.36], [1.52, 3.16, 19.19], [0.01, 0.64, 31.16], [1.52, 6.35, 30.91], [1.52, 2.16, 30.35], [1.52, 4.72, 30.12], [0.0, 3.95, 29.69], [0.0, 6.35, 29.0], [0.0, 2.36, 28.56], [1.52, 1.55, 28.11], [1.52, 4.0, 27.68], [1.52, 6.44, 27.17], [0.0, 5.65, 26.72], [0.0, 1.62, 26.26], [0.0, 4.09, 25.79], [1.52, 3.31, 25.33], [1.52, 5.8, 24.86], [1.52, 1.74, 24.37], [0.0, 0.96, 23.91], [0.0, 3.41, 23.46], [0.0, 5.9, 23.01], [1.52, 5.09, 22.6], [1.52, 1.04, 22.05], [1.52, 3.44, 21.58], [0.0, 2.72, 21.13], [0.0, 5.06, 20.83]], "relaxed_positions_A": [[3.03, 1.63, 7.24], [1.51, 3.25, 7.89], [3.03, 0.0, 8.83], [1.51, 1.63, 9.7], [3.03, 0.0, 10.59], [1.52, 0.0, 11.51], [3.03, 1.63, 12.23], [1.52, 3.25, 14.0], [0.0, 1.63, 14.71], [1.52, 1.64, 15.63], [0.0, 6.51, 16.53], [1.52, 1.65, 17.38], [0.0, 1.64, 18.22], [1.52, 0.07, 19.04], [3.03, 4.88, 7.24], [1.51, 0.0, 7.89], [3.03, 3.25, 8.83], [1.51, 4.88, 9.7], [3.03, 3.25, 10.59], [1.52, 3.26, 11.51], [3.03, 4.88, 12.23], [1.52, 6.51, 14.0], [0.0, 4.88, 14.74], [1.52, 4.88, 15.67], [0.0, 3.26, 16.55], [1.52, 4.88, 17.46], [0.0, 4.9, 18.38], [1.52, 3.18, 19.14], [0.0, 0.55, 31.19], [1.52, 6.26, 30.93], [1.52, 2.07, 30.38], [1.52, 4.64, 30.14], [0.0, 3.86, 29.72], [0.0, 6.26, 29.02], [0.0, 2.27, 28.59], [1.52, 1.46, 28.13], [1.52, 3.91, 27.7], [1.52, 6.36, 27.2], [0.0, 5.56, 26.74], [0.0, 1.53, 26.29], [0.0, 3.99, 25.82], [1.52, 3.22, 25.36], [1.52, 5.7, 24.9], [1.52, 1.64, 24.4], [0.0, 0.88, 23.94], [0.0, 3.34, 23.5], [0.0, 5.81, 23.03], [1.52, 5.01, 22.61], [1.52, 0.97, 22.1], [1.52, 3.33, 21.55], [0.0, 2.61, 21.1], [0.0, 4.97, 20.87]], "largest_force_eV_per_A": 0.024}, "run_times": ["structure search with the learned potential PET-MAD and D3 (52 atoms): 141 s on 16 vCPUs (AMD EPYC).", "r²SCAN+rVV10 relaxation of a slab in our DFT code, 5 runs (24 to 52 atoms): 22 to 293 s each on 16 vCPUs (AMD EPYC, Intel Xeon).", "r²SCAN+rVV10 single point of a slab in our DFT code, 5 runs (24 to 52 atoms): 12 to 97 s each on 16 vCPUs (AMD EPYC)."]}